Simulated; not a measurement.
{"formula": "Sr2MnZrS5", "space_group": "Cmc2_1", "property": "effective masses", "method": {"name": "r²SCAN without spin–orbit coupling or phonons, as the bare bands' conductivity masses, averaged over each edge's carriers at 300 K", "program": "The DFT code and BoltzTraP2 26.3.1", "known_error": "We have no test on magnets or on bands as narrow as its holes', whose masses depend strongly on the functional, and whose real carriers often hop as small polarons."}, "notes": ["A carrier's mass is the harmonic mean over directions.", "The distance to the next band is the least at one k-point, among the states within 0.1 eV of the edge.", "The masses are averaged over magnetic domains.", "The moments are held in their order, which a real crystal may have lost at 300 K. Another order, even of nearly the same energy, can halve or double a heavy mass.", "The remaining notes are on the crystal's structure and ground state.", "r²SCAN can choose the wrong magnetic order, or give one to a crystal that really has none."], "caution": "The crystal's structure or ground state is in some doubt; see the notes after the results.", "structure": {"cell": {"a": 3.927, "b": 17.093, "c": 12.513}, "sites": [["Sr", "4a", 0, 0.102, 0], ["Sr", "4a", 0, 0.127, 0.3634], ["Mn", "4a", 0, 0.4418, 0.2301], ["Zr", "4a", 0, 0.2127, 0.6528], ["S", "4a", 0, 0.062, 0.6238], ["S", "4a", 0, 0.2803, 0.014], ["S", "4a", 0, 0.3033, 0.2914], ["S", "4a", 0, 0.3581, 0.6743], ["S", "4a", 0, 0.501, 0.3972]], "relaxed_in": "r²SCAN", "starting_structure": "a calculated one from the Alexandria database"}, "values": {"electron_mass_mₑ": 0.67, "electron_masses_by_direction_mₑ": {"along a": 0.28, "along c": 1.3, "along b": 8.8}, "electron_density_of_states_mass_mₑ": 1.2, "effective_density_of_conduction_states_at_300_K_per_cm3": 3.3e+19, "distance_to_the_next_conduction_band_of_its_spin_eV": 0.16, "hole_mass_mₑ": 5.2, "hole_masses_by_direction_mₑ": {"along c": 3.0, "along b": 5.5, "along a": 16}, "hole_density_of_states_mass_mₑ": 6.5, "effective_density_of_valence_states_at_300_K_per_cm3": 4.2e+20, "distance_to_the_next_valence_band_of_its_spin_eV": 0.0}, "ground_state": {"method": "r²SCAN", "program": "dft", "energy_above_hull_meV_per_atom": 19, "magnetic_order": "antiferromagnetic"}, "notes_on_the_results": {"notes": ["The magnetic cell is twice as large as the crystal's primitive cell. That folds the bands, so the next band can be the same one, brought from another wavevector.", "The remaining notes are on the crystal's structure and ground state.", "Without a U, the gap in r²SCAN of a compound with moments on an open d shell can be several times too narrow."]}, "run_times": {"this_property": ["r²SCAN single point with band energies, 9 runs (36 atoms, 48 k-points, spin-polarised): from 52 s (bands at 1 k-point) to 8.9 min (bands at 256 k-points) on 16 vCPUs (AMD EPYC), summing to 49 min.", "BoltzTraP2, band interpolation and Boltzmann transport (36 atoms, 16 bands, 550 irreducible k-points): 17 s on 4 vCPUs (AMD EPYC).", "Together these used 13 vCPU-hours."]}}